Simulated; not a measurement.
{"film": "amorphous In–Ga–Zn oxide (In:Ga:Zn = 3:1:1)", "defect": "one F in place of an O", "series": "F atoms in place of O in amorphous In–Ga–Zn oxide (In:Ga:Zn = 3:1:1), from site to site", "method": "Plane-wave PAW DFT in our DFT code, at the one k-point (¼, ¼, ¼) and at the film's own fixed lattice. r²SCAN found the structures, with the middle of a smooth cutoff at 330 eV in the searches and then at 540 eV. HSE06, DD-PBE0 and HISS are single points at those structures, at 510 eV. DD-PBE0 has 1/ε∞ = 0.26 of exact exchange, by the film's calculated ε∞, and HISS is a double range-separated hybrid. An even number of electrons was relaxed without spin, and then tested for a lower magnetic state in r²SCAN, but not in the hybrids. \"HSE06, relaxed\" is no single point, but has each structure converged again in HSE06. At each charge DFT relaxed starting structures about the site. Where a first round of those gave a form of the wanted sort, with an even number of electrons, a learned potential proposed more. The lowest form of that sort was taken, which needn't be the lowest in the cell. Where hops were searched, it then settled, step by step, into any lower minimum that it reaches with its charge kept, either over less than 0.2 eV or, if that minimum is no hop away, by a way no higher than its lowest hop. The film wasn't annealed about it. At +1 it's the ion F⁻ at the chosen O's site, or within 2.5 Å of it. At −1, r²SCAN searched for a form that traps two further electrons on metals, of which one lies within 4.2 Å of that site or of the ion. Where there is none, or the level (+1/−1) lies over the conduction edge, it's a shallow donor as far as this search shows, and any such trap is at most metastable. Its starts had the ion at or beside its site, so that form and level are for an ion that has had no time to diffuse away. Parting into a neutral vacancy and a distant ion is often lower, and is estimated apart, where both were calculated. That adds the vacancy's formation energy to that of the added ion that is its cell's lowest in r²SCAN, with no interaction or barrier. Charge 0 wasn't searched, since all three traps of one electron that we tested gave it to the band in a larger cell. A formation energy has the Fermi level at the same method's conduction edge, counts F from ½F₂ and O from ½O₂ at rest, and has Kumagai and Oba's correction for a charge's images. A level (q/q′) is the Fermi level at which those charges' lowest forms tie. Unless they say otherwise, levels are counted from the same method's conduction edge in the perfect cell, with its atoms at rest, so a positive one is in the band. The valence edge is that cell's highest filled level, and a level under it means that the holes would rather be in the band. Two charges' forms may lie at different places, and what is calculated from both then includes the energy of that move. The edges are from a 2×2×2 mesh through Γ. Electrons that spread over more than a quarter of the atoms are the band's, and give no value. Atoms' charges and spins, lengths and harmonic wavenumbers are r²SCAN's, the last with all but the defect's own atoms held. A free energy adds the ideal gases, those atoms' modes and an O₂'s spin states, less the chosen O's three modes for each O of the film that those atoms include or replace, and no other change in the film's vibrations or edges. To see whether the glass itself had relaxed, each of r²SCAN's forms was undone and relaxed, which can miss a gain. A form one hop away wasn't, and may include one. It's the end of a hop that was recorded, and others may end lower. In, Ga and Zn count as bonded to O, F or N within 2.65, 2.35 and 2.5 Å, and to Cl within 0.35 more. Two anions are bonded within 2.1 Å, or 2.3 with Cl. A metal's count of O leaves out an added O₂. Its bond to O is broken or made if it passes that length by 0.15 Å on both sides. Coordinates are in Å from the middle of the defect's anions, or from the O that has most of a lone hole, as are a form's distances to the chosen site and to other forms. The film's change leaves out any atom that is added or taken out, with its bonds.", "film's_making": "The film is modelled by 8 cubic, periodic and stoichiometric cells of 168 atoms, with no surface and no hydrogen of their own. A learned potential cooled each from a melt, at 10 K/ps from 1,900 to 700 K, at no pressure. r²SCAN relaxed the cells to zero pressure, though a cube keeps a shear stress of about 1 GPa, and aged them: it put a vacancy (neutral, and +2) or a proton at each O, or a hydride beside each metal atom, relaxed, undid that and relaxed again, and kept any form that was over 0.04 eV lower with no O–O or metal–metal bond. A wider search can still find lower ones. A sputtered or ALD film isn't made so, and its structure may differ.", "known_errors": "At 30 sites of ten such defects in three compositions, r²SCAN's search was repeated with up to twice the starts and other random shakes. Of their 55 forms, 51 kept their energy within 0.05 eV. The other four differed by 0.3 to 0.5 eV (20 to 35% of r²SCAN's mean gap), two each way, so a search can miss a lower form. The two that fell were among the five traps beside F or Cl, so the level (+1/−1) may well be too high, there by 0.15 eV. In cells four times as large, relaxed again in r²SCAN at the lower cutoff and with no new search, 55 formation energies moved by 0.13 eV, and 39 levels by 0.12 (root mean squares; both about 9% of that gap). Those of charged added O, of two holes and of two trapped electrons moved by up to 0.5. At the same structures, 16 r²SCAN levels differed in VASP by 0.04 eV, and 47 formation energies by 0.08 (root mean squares; 3 and 6% of that gap). From each method's conduction edge, 27 two-electron levels of added O, and of N, F or Cl in an O's place, lay on average 0.60 eV higher in r²SCAN than in the RPA with G₀W₀'s edge, and 0.42 higher in HSE06 (20 and 14% of G₀W₀'s gap). DD-PBE0's and HISS's differed from the RPA's by 2 and 4% of it (root mean squares).", "lab_check": "No energy or level of this defect in an amorphous film was compared with a measurement, so those and their trends with composition are unchecked. In crystals, the enthalpies of making ZnF₂ and GaF₃ from their metals' oxides and F₂, with O₂ given off, were compared with measured ones, at 298 K and with r²SCAN's harmonic modes. HSE06's were 2.5% off (0.05 eV for each F; a root mean square), within our bar of 0.2 eV, r²SCAN's and DD-PBE0's 3%, and HISS's 6%. In crystalline In₂O₃ and ZnO, r²SCAN's search found no form that traps further electrons. That agrees with measured films of In₂O₃ and (Mg,Zn)O, in which F is a shallow donor, though most of their F gives no carrier. HSE06's gap of amorphous InGaZnO₄ is 21% under measured ones, and DD-PBE0's and HISS's are 8 to 9% over.", "cell": {"atoms": "In42 Ga14 Zn14 O98", "side_Å": 13.07, "film's_density_g/cm³": 6.27}, "site": "cell 5, site 126 (In3), an O that was chosen at random, apart from its cell's others", "that_O_in_the_perfect_film": {"its_metals_(and_how_many_O_each_has)": "In at 2.09 Å (6 O), In at 2.12 Å (6 O), In at 2.15 Å (6 O)", "Bader_charge_e": -1.29, "electron's_potential_energy_over_the_mean_at_O_eV": 0.65, "atoms_within_3.5_Å_of_it_xyz": "O 0.00 0.00 0.00; In 0.90 1.02 1.59; In -1.20 -1.58 -0.75; In -0.81 1.69 -1.05; Zn 1.65 -0.56 -1.90; O 1.25 1.36 -1.95; O -2.74 -0.53 0.20; O 0.57 2.84 0.18; O -1.25 1.05 2.44; O -1.83 0.27 -2.30; O 0.41 -2.10 -2.03; O 2.49 -1.69 -0.52; O 1.11 -0.73 2.88; O 2.85 1.41 0.66; Ga -2.75 0.16 1.86; Ga 1.26 -3.13 -0.47; Ga 2.32 2.43 -0.80; O -0.54 -3.41 0.08"}, "cell's_gap_eV": {"r²SCAN": 1.24, "HSE06": 2.33, "DD-PBE0": 3.11, "HISS": 3.23, "HSE06, relaxed": 2.39}, "calculated_static_permittivity_in_the_correction": 13.9, "charges": [{"charge": "+1", "starting_structures": "25", "it_is": "a fluoride ion", "its_anions": [{"atom": "F", "its_metals_(and_how_many_O_each_has)": "In at 2.19 Å (5 O), In at 2.24 Å (5 O), In at 2.39 Å (5 O)", "Bader_charge_e": -0.8}], "from_the_chosen_site_Å": 0.17, "film's_change": {"furthest_move": "O by 0.38 Å"}, "atoms_within_3.5_Å_xyz": "F 0.00 0.00 0.00; In 0.89 1.25 1.57; In -1.33 -1.51 -0.99; In -0.98 1.83 -1.18; O -2.60 -0.13 -0.05; O 1.09 1.38 -2.03; Zn 1.68 -0.50 -2.06; O -1.26 1.20 2.30; O 0.40 2.86 0.08; O 2.39 -1.57 -0.59; O 0.35 -1.96 -2.14; O 1.05 -0.52 2.78; O -1.80 0.35 -2.43; O 2.71 1.46 0.50; Ga -2.77 0.33 1.70; Ga 1.18 -3.00 -0.53; O -0.65 -3.25 -0.03; Ga 2.21 2.48 -0.95", "its_own_atoms'_wavenumbers_cm⁻¹": [373, 244, 217], "formation_energy_eV": {"r²SCAN": -1.86, "HSE06": -1.7, "DD-PBE0": -1.37, "HISS": -1.43, "HSE06, relaxed": -1.66}, "of_which_the_images'_correction_in_r²SCAN_eV": 0.11, "to_add_for_a_free_energy_eV": {"against": "1 bar of F₂ and 0.2 bar of O₂", "100 °C": -0.06, "250 °C": -0.09, "400 °C": -0.11}}, {"charge": "−1", "starting_structures": "37, of which 37 shared their charge with a band, or had no bond to hold it", "no_form": "r²SCAN found none here, and the hybrids weren't tried."}], "levels_from_the_conduction_edge_eV": "None was found: in r²SCAN no form kept further electrons at the defect, so there it's probably a shallow donor.", "formation_energy_of_this_site's_bare_vacancy,_before_any_settling_elsewhere,_by_charge_eV": {"+2": {"r²SCAN": 2.48, "HSE06": 2.57, "DD-PBE0": 3.28, "HISS": 3.57, "HSE06, relaxed": 2.63}}, "energy_of_filling_it_from_½F₂,_with_electrons_at_the_conduction_edge_eV": {"from charge +2 to +1": {"r²SCAN": -4.33, "HSE06": -4.27, "DD-PBE0": -4.65, "HISS": -5.0, "HSE06, relaxed": -4.29}}, "note_on_the_runs": "A run of rough relaxations has up to four, with the time of all and the steps of the longest.", "run_times": ["rough r²SCAN relaxations of a search, in our DFT code, 19 runs (168 atoms): 108 to 1,415 s each on 4 vCPUs (AMD EPYC, Intel Xeon).", "relaxations with a learned potential, and not DFT (168 atoms): 8 s on one shared H100.", "r²SCAN relaxation and single point, in our DFT code, 2 runs (168 atoms): 273 to 591 s each on 8 vCPUs (AMD EPYC, Intel Xeon).", "single points in HSE06, DD-PBE0, HISS, with the search for lower states, in our DFT code (168 atoms): 62 s on one H100.", "HSE06 relaxation and single point, in our DFT code (168 atoms): 25 s on one H100.", "r²SCAN force constants by finite differences, in our DFT code, 2 runs (168 atoms): 294 to 590 s each on 8 vCPUs (AMD EPYC, Intel Xeon).", "the molecule F₂ in each method, with its modes, in our DFT code (2 atoms): 148 s on 8 vCPUs (AMD EPYC).", "the molecule O₂ in each method, in our DFT code (2 atoms): 46 s on one H200.", "rough r²SCAN relaxations of a search, in our DFT code (168 atoms): 42 s on 8 vCPUs (AMD EPYC).", "single points in HSE06, DD-PBE0, HISS, with the search for lower states, in our DFT code (168 atoms): 41 s on one H200.", "HSE06 relaxation and single point, in our DFT code (168 atoms): 20 s on one H200.", "single points in r²SCAN, HSE06, DD-PBE0, HISS, with the search for lower states, in our DFT code (168 atoms): 120 s on one H200.", "single points in HSE06, with the search for lower states, in our DFT code (168 atoms): 38 s on one H200."]}